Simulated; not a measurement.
{"formula": "RhPd8Ag2", "space_group": "C2/m", "property": "relaxed structure and formation energy", "method": {"name": "r²SCAN", "program": "dft", "known_error": "On alloys and other crystals with few anions or none in our tests, it missed measured formation enthalpies by 0.05 eV per atom and volumes by 1.5% on average. Its competing phases and elements may have used any of our builds. Put on one zero, their energies agreed within 0.13 meV per atom in nine of ten, but about one magnetic run in fifty ended in another state."}, "notes": ["A learned potential took the relaxation's first steps, and DFT finished it. No distortion of lower symmetry was looked for, except any that an order of spins or orbitals brings, so the crystal may be unstable against one.", "The hull is built from a list of measured and predicted phases of these elements, in the same method. Most of those were relaxed by a learned potential and then loosely by DFT, which in a few left the potential's cell as it was.", "In our tests the cohesive energies of 22 transition metals missed by 0.4 eV per atom on average, and a compound carries its elements' errors in proportion.", "The states at the Fermi level are averaged over about 0.1 eV.", "A label such as Pd1 counts that element's sites, in the structure's order.", "The formation energy is relative to fcc Rh, fcc Pd (ferromagnetic in r²SCAN, unlike the real metal; the moments lower that metal by about 10 meV per Pd atom) and fcc Ag.", "Our list of phases has no other structure of this formula, so none was compared.", "The calculation leaves out spin–orbit coupling, which is strong on Rh, and can change or remove the moments, and with them the order and any gap.", "r²SCAN can give a metal moments that are too large, or that the real one lacks, and can choose the wrong order."], "values": {"formation_energy_eV_per_atom": 0.011, "energy_above_hull_meV_per_atom": 39, "cohesive_energy_eV_per_atom": 3.99, "band_gap_eV": 0.0, "states_at_fermi_level_per_eV_per_atom": 1.0, "unenhanced_sommerfeld_coefficient_mJ_per_K2_per_mol_of_atoms": 2.35, "density_g_per_cm3": 11.56, "volume_Å3_per_atom": 15.27, "magnetic_order": "ferromagnetic", "kind_of_order_is_decided_in_this_method": true, "net_moment_μB_per_formula_unit": 3.97, "dimensions_of_bonding": 3, "is_polar": false, "nearest_neighbours_Å": {"Pd–Pd": 2.73, "Rh–Pd": 2.74, "Pd–Ag": 2.79}, "neighbours": {"Rh": "12 Pd (6 at 2.74, 2 at 2.76 and 4 at 2.78 Å) [cuboctahedron]", "Pd1": "8 Pd at 2.74 to 2.83 Å, 1 Rh at 2.74 Å and 3 Ag (2 at 2.81 and 1 at 2.82 Å) [cuboctahedron]", "Pd2": "8 Pd at 2.75 to 2.84 Å, 1 Rh at 2.76 Å and 3 Ag (2 at 2.79 and 1 at 2.80 Å) [cuboctahedron]", "Pd3": "7 Pd at 2.73 to 2.84 Å, 2 Rh at 2.74 Å and 3 Ag (2 at 2.83 and 1 at 2.85 Å) [cuboctahedron]", "Pd4": "9 Pd at 2.73 to 2.80 Å, 2 Rh at 2.78 Å and 1 Ag at 2.79 Å [cuboctahedron]", "Ag": "10 Pd at 2.79 to 2.85 Å and 2 Ag at 2.79 Å [cuboctahedron]"}, "shortest_distances_of_other_pairs_Å": {"Rh–Rh": 3.93, "Rh–Ag": 3.96}, "lowest_mixture_of_other_formulas": [{"formula": "Pd", "share_of_atoms": 0.545}, {"formula": "PdAg", "space_group": "R-3m", "share_of_atoms": 0.364, "formation_energy_eV_per_atom": -0.076, "structure_is_from": "the Materials Project"}, {"formula": "Rh", "share_of_atoms": 0.091}], "energy_above_that_mixture_meV_per_atom": 39}, "structure": {"cell": {"a": 14.221, "b": 3.928, "c": 6.233, "beta": 105.18}, "sites": [["Rh", "2a", 0, 0, 0], ["Pd", "4i", 0.0879, 0, 0.447], ["Pd", "4i", 0.1798, 0, 0.9089], ["Pd", "4i", 0.367, 0, 0.8272], ["Pd", "4i", 0.4559, 0, 0.2729], ["Ag", "4i", 0.2736, 0, 0.3635]], "relaxed_in": "r²SCAN", "before_relaxation": {"source": "a calculated one from the Alexandria database", "space_group": "C2/m", "cell": {"a": 14.36, "b": 3.959, "c": 6.284, "beta": 105.04}, "sites": [["Rh", "2a", 0, 0, 0], ["Pd", "4i", 0.0878, 0, 0.4474], ["Pd", "4i", 0.1799, 0, 0.9095], ["Pd", "4i", 0.367, 0, 0.8265], ["Pd", "4i", 0.4556, 0, 0.2724], ["Ag", "4i", 0.2735, 0, 0.3634]]}}, "run_times": {"relaxation_and_ground_state": ["The learned potential PET-MAD, first guess at the structure, which DFT may not use (11 atoms): 17 s on 4 vCPUs (AMD EPYC).", "r²SCAN single point, 2 runs (11 atoms): 31 s (72 k-points, spin-polarised) and 33 s (280 k-points, light settings) on 4 vCPUs (Intel Xeon).", "r²SCAN single point, 15 runs (spin-polarised): from 20 s (11 atoms, 280 k-points, light settings) to 2.8 min (44 atoms, 160 k-points) on 16 vCPUs, summing to 16 min.", "r²SCAN relaxation, 3 runs (spin-polarised, 4 steps): from 16 s (11 atoms, 225 k-points) to 3.2 min (44 atoms, 60 k-points) on 16 vCPUs, summing to 4.9 min.", "r²SCAN single point with band energies (11 atoms, 640 k-points, bands at 383 k-points, spin-polarised): 84 s on 16 vCPUs (Intel Xeon).", "Together these used 6.0 vCPU-hours."]}}